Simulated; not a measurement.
{"title": "First ligand exchange, on θ-TaN(0001), with a full layer of NH in the places of the next N: Ti(NMe₂)₄ binds at N–H and loses NMe₂ as HNMe₂", "sort": "first ligand exchange", "process": "Steps of this sort occur in a precursor's half-cycle of atomic layer deposition. These molecules and this surface are one of many combinations that were calculated for comparison, and need not be a working process.", "equation": "N–H* + Ti(NMe₂)₄ → N–Ti(NMe₂)₃* + HNMe₂", "notation": "A star marks what is bound to the surface. NMe₂ is dimethylamido.", "surface": "θ-TaN(0001), with a full layer of NH in the places of the next N", "molecules": ["Ti(NMe₂)₄, tetrakis(dimethylamido)titanium (TDMAT)", "HNMe₂, dimethylamine"], "series": [{"series": "on several surfaces: Ti(NMe₂)₄ binds at X–H and loses NMe₂ as HNMe₂", "what_changes": "the surface", "here": "θ-TaN(0001), with a full layer of NH in the places of the next N"}, {"series": "on θ-TaN(0001), with a full layer of NH in the places of the next N: M(NMe₂)₄ binds at N–H and loses NMe₂ as HNMe₂", "what_changes": "the central atom M", "here": "Ti"}, {"series": "on θ-TaN(0001), with a full layer of NH in the places of the next N: TiL₄ binds at N–H and loses L as HL", "what_changes": "the ligand L", "here": "NMe₂"}], "method": {"slab": "The slab was cut from the bulk crystal, with 7 atomic layers, and Ta outermost on both sides. The lowest 3 are held at the bulk's places. The cell has r²SCAN+rVV10's own lattice constants. θ-TaN has the structure of WC, and isn't the usual hexagonal phase, ε. Barrier films are mostly cubic or amorphous. The full, ordered layer is an idealised ending. For this record DFT relaxed all but the 36 held atoms of the slab's 108 (Ta₄₈N₄₈H₁₂), in a periodic cell of 10.15 by 10.15 Å at 120° (0.89 nm²) that is 30 Å high.", "dft": "Plane-wave PAW DFT in our DFT code, with a cutoff of 510 eV (around which the plane waves fade out), a 3×3 mesh of k-points shifted from Γ by 0.5 and 0.5 of a step, Gaussian smearing of 0.2 eV and a dipole correction. Each gas is one molecule in a box, at the same cutoff. Structures were converged on r²SCAN+rVV10's own forces, to 0.03 eV/Å unless a doubt says otherwise, by our optimiser, in which a learned potential only chooses the next point. Each energy is then a single point with a search for lower electronic states, magnetic ones included. The values in rev-vdW-DF2 and RPBE are such single points on r²SCAN+rVV10's structures, and not those methods' own minima or saddles. RPBE has no dispersion term, so can put a state that dispersion binds, as it does a large adsorbed molecule, far too high.", "search": "Paths were searched with the potential PET-MAD (PET-MAD-S 1.6, learned from r²SCAN without spin), with D3(BJ) added. From 8 choices of reacting atoms it relaxed 240 poses with the bonds half made, tried to climb from 48 of them to saddles, and drove the bonds from 30 other starts, and found 59 paths, repeats included. The choices were of these sorts: at an NH bonded to three Ta, with that group's own hydrogen; at an NH bonded to three Ta, with the proton of a neighbour, an NH bonded to three Ta; at an NH bonded to three Ta, with that group's own hydrogen, from a start that also touches an NH bonded to three Ta. A second learned potential made 184 further searches for saddles and relaxed 200 poses of the adsorbed gas. One of the lowest paths was then tried in DFT. A path, or another reaction altogether, may exist.", "warnings": "The optimiser's points go through the program's interface for dynamics, which can warn of a trajectory's energy whenever the search jumps to an unrelated structure. A real change of electronic state at a given structure shows against its single point, and is then listed as a doubt."}, "known_errors": ["This sort of step missed our check against measurements. Against 4 measured apparent activation energies, of silanes with silica's OH and of water with Al–CH₃, with zero-point terms added, r²SCAN+rVV10 was off by 0.27 eV on average (31% of their mean size), and too low in 2. On the same structures the error was 0.26 eV (30%) in HSE06-D3(BJ), 0.28 eV (33%) in rev-vdW-DF2, 0.48 eV (56%) in RPBE. Of 5 differences over 0.3 eV between those cases, r²SCAN+rVV10 had the right sign in 3, and was off by 0.45 eV (55%) on average. One reference was measured in supercritical CO₂, and one is our slope through two measured rates. No barrier of a metal precursor, or on a nitride, was checked. As a rough test of energies, one molecule's ligand exchanges in r²SCAN+rVV10 released this share of a whole cycle's measured heat, which includes the film's condensation: 72% for Al₂O₃.", "In 97 random steps of this kind, searched with one potential, a second search with twice the tries found a path more than 0.1 eV lower, or one with no barrier, in 16, where barriers averaged 0.9 eV. Three slower ones hadn't ended, and neither search can find a mechanism that wasn't among its routes.", "On our structures, mostly of non-metals, VASP's single points repeated 133 of r²SCAN+rVV10's barriers to 0.008 eV on average (1% of their mean size), and 159 reaction energies to 0.012 eV (1%). A finer k-mesh moved such values by under 0.01 eV on average (under 1%), and by 0.17 eV at most.", "Energies are electronic ones, extrapolated to no smearing, with no zero-point, thermal or entropy terms and no spin–orbit coupling. They hold for this slab and coverage, and the slab's size wasn't varied for this case."], "doubts": ["Some of these results are doubtful; see the notes after them."], "reacting_bonds": {"where_the_product's_search_began": "at an NH bonded to three Ta, with that group's own hydrogen", "bonds_to_form": ["H86–N120", "Ti109–N85"], "bonds_to_break": ["N85–H86"], "bonds_free_to_break_or_stay": ["Ti109–N120"]}, "outcome": "No path for this step was found, so the barrier is unknown. One search ended thus: “The search hadn't ended after 103 DFT calculations.” The product is the lowest that a separate search with the potential found, relaxed by DFT.", "values": [{"quantity": "barrier", "definition": "No path was found.", "eV": null}, {"quantity": "adsorption energy", "definition": "The energy of the adsorbed complex less that of the reactants apart. It's negative where the gas binds, before it reacts. Only places near the reacting sites were searched.", "eV": {"r²SCAN+rVV10": -0.94, "rev-vdW-DF2": -0.68, "RPBE": 0.68}, "agreement": "The slab's 2 methods with dispersion agree on the sign, and span 0.26 eV, or 28% of r²SCAN+rVV10's value. RPBE, without dispersion, has the opposite sign to r²SCAN+rVV10."}, {"quantity": "reaction energy", "definition": "The energy of the products apart less that of the reactants apart. It's negative where the step releases energy.", "eV": {"r²SCAN+rVV10": -0.71, "rev-vdW-DF2": -0.39, "RPBE": 1.17}, "agreement": "The slab's 2 methods with dispersion agree on the sign, and span 0.32 eV, or 45% of r²SCAN+rVV10's value. RPBE, without dispersion, has the opposite sign to r²SCAN+rVV10."}], "notes": ["In rev-vdW-DF2 the atoms' moments differ much from r²SCAN+rVV10's in the surface before the step, the adsorbed complex and the surface after the step.", "In RPBE the atoms' moments differ much from r²SCAN+rVV10's in the surface before the step, the adsorbed complex and the surface after the step."], "states": {"about": "All of these are r²SCAN+rVV10's, unless a key names another method. An atom's number is its place in the cell, and a bonded neighbour is any atom within about 1.3 times the sum of the covalent radii, which at a saddle can be a mere contact. Energies count from the surface before the step, with any arriving gas far away. Stiff vibrations are the harmonic ones above 1300 cm⁻¹, of the atoms around the reacting bonds alone. Atoms' moments are Hirshfeld's. Where a molecule has no bound empty level, its LUMO is a state of its box. The dipole is the whole cell's, and is positive where its positive end is on top.", "in_order": [{"state": "the surface before the step", "is": "a minimum", "lengths_Å": {"N85–H86": 1.01}, "stiff_vibrations_per_cm": [3527], "bonded_neighbours_Å": {"N85": "H86 1.01, Ta74 2.09, Ta77 2.09, Ta73 2.09", "H86": "N85 1.01"}, "bader_charges_e": {"N85": -1.43, "H86": 0.35}, "moments_muB": {"cell": 0.34, "N85": 0.02, "H86": 0.0}, "work_function_eV": 2.92, "cell's_moment_by_method_muB": {"r²SCAN+rVV10": 0.3, "rev-vdW-DF2": 0.0, "RPBE": 0.0}, "dipole_e_Å": 1.13}, {"state": "the arriving gas", "is": "a molecule of TiC₈H₂₄N₄", "lengths_Å": {"Ti109–N120": 1.91}, "bonded_neighbours_Å": {"Ti109": "N120 1.91, N138 1.91, N129 1.91, N111 1.91", "N120": "C119 1.44, C121 1.45, Ti109 1.91"}, "bader_charges_e": {"Ti109": 2.07, "N120": -1.22}, "homo_lumo_gap_eV": {"r²SCAN+rVV10": 3.47}}, {"state": "the adsorbed complex", "is": "a minimum off the path, the lowest that was found with the gas whole, which may lie at another site", "energy_eV": -0.94, "lengths_Å": {"Ti109–N120": 1.91, "H136–H102": 1.96, "H133–H98": 2.0}, "bonded_neighbours_Å": {"H98": "N97 1.01", "H102": "N101 1.01", "Ti109": "N138 1.90, N120 1.91, N111 1.93, N129 1.93", "N120": "C119 1.45, C121 1.45, Ti109 1.91", "H133": "C128 1.10", "H136": "C130 1.10"}, "bader_charges_e": {"H98": 0.36, "H102": 0.35, "Ti109": 2.07, "N120": -1.2, "H133": 0.0, "H136": 0.0, "sum over the atoms from the gas": 0.0}, "moments_muB": {"cell": 0.7, "H98": 0.01, "H102": 0.0, "Ti109": 0.0, "N120": 0.0, "H133": 0.0, "H136": 0.0}, "work_function_eV": 2.84, "dipole_e_Å": 1.18}, {"state": "the surface after the step", "is": "a minimum", "lengths_Å": {"Ti109–N85": 1.93}, "bonded_neighbours_Å": {"N85": "Ti109 1.93, Ta74 2.11, Ta77 2.12, Ta73 2.12", "Ti109": "N85 1.93, N111 1.95, N138 1.95, N129 1.97"}, "bader_charges_e": {"N85": -1.58, "Ti109": 2.09}, "moments_muB": {"cell": 0.17, "N85": 0.0, "Ti109": 0.0}, "work_function_eV": 3.18, "dipole_e_Å": 1.02}, {"state": "the leaving gas", "is": "a molecule of C₂H₇N", "lengths_Å": {"H86–N120": 1.01}, "bonded_neighbours_Å": {"H86": "N120 1.01", "N120": "H86 1.01, C119 1.45, C121 1.45"}, "bader_charges_e": {"H86": 0.34, "N120": -1.03}, "homo_lumo_gap_eV": {"r²SCAN+rVV10": 5.15}}]}, "structures": {"about": "Positions in Å of the reacting groups and the atoms that hold them, with the vacuum along +z. The slab is periodic in its plane, so two bonded atoms may be printed a cell apart. The minima and saddles are r²SCAN+rVV10's.", "the surface before the step": "Ta73 -2.54 4.39 14.64; Ta74 -2.54 7.33 14.64; Ta77 0.00 5.86 14.64; N85 -1.69 5.86 15.87; H86 -1.70 5.86 16.88", "the surface after the step": "Ta73 -2.53 4.40 14.66; Ta74 -2.52 7.30 14.65; Ta77 0.00 5.85 14.67; N85 -1.69 5.85 15.95; Ti109 -1.64 5.69 17.87; C110 1.33 6.21 18.66; N111 -0.09 6.35 18.85; C112 -0.35 6.70 20.24; H113 1.86 7.16 18.85; H114 1.76 5.48 19.37; H115 1.57 5.89 17.65; H116 0.12 5.97 20.92; H117 -1.41 6.73 20.46; H118 0.08 7.69 20.48; C128 -2.88 3.00 18.72; N129 -1.73 3.89 18.66; C130 -0.69 3.36 19.53; H131 -3.62 3.25 17.97; H132 -3.35 3.02 19.71; H133 -2.58 1.95 18.53; H134 0.20 3.98 19.51; H135 -1.03 3.28 20.57; H136 -0.41 2.34 19.21; C137 -4.38 6.13 19.16; N138 -3.14 6.67 18.66; C139 -3.03 8.08 18.97; H140 -4.46 5.06 18.95; H141 -4.46 6.26 20.25; H142 -5.25 6.63 18.71; H143 -2.02 8.46 18.75; H144 -3.74 8.69 18.39; H145 -3.23 8.28 20.03"}, "notes_on_the_results": {"doubts": ["The program warned of the electronic state or energy of the adsorbed complex (unconfirmed state).", "The single point of the surface after the step has a force of 0.24 eV/Å, where the run that made its structure had 0.02.", "The program warned of the electronic state or energy of the surface after the step (changed order, unconfirmed state)."]}, "run_times": ["search for the step's paths with the learned potential PET-MAD and D3(BJ), 2 runs (145 atoms): 4,769 to 8,601 s each on 16 vCPUs (Intel Xeon).", "first guesses at the step's saddles with the learned potential PET-MAD and D3(BJ), 2 runs (145 atoms): 639 to 825 s each on 16 vCPUs (AMD EPYC, Intel Xeon).", "searches for saddles and their ends with a learned potential, and not DFT, 6 runs (145 atoms): 31 to 415 s each on one shared H100.", "turning groups about their bonds, with no energies, 2 runs: 3 to 6 s each on 4 vCPUs (AMD EPYC, Intel Xeon).", "relaxations with a learned potential, and not DFT, 3 runs (135 to 145 atoms): 32 to 65 s each on one shared H100.", "checks of the proposed structures with the learned potential PET-MAD and D3(BJ), 3 runs (145 atoms): 96 to 369 s each on 8 vCPUs (AMD EPYC, Intel Xeon).", "r²SCAN+rVV10 relaxation in our DFT code, with the learned potential PET-MAD choosing the steps (108 atoms): 244 s on 16 vCPUs (Intel Xeon).", "r²SCAN+rVV10 single point in our DFT code, with a search for lower electronic states (108 atoms): 17,747 s on 16 vCPUs (Intel Xeon).", "r²SCAN+rVV10 relaxation of a molecule in our DFT code, with the learned potential PET-MAD choosing the steps (37 atoms): 38 s on 16 vCPUs (AMD EPYC).", "r²SCAN+rVV10 single point of a molecule in our DFT code, with a search for lower electronic states (37 atoms): 40 s on 16 vCPUs (AMD EPYC).", "r²SCAN+rVV10 search for saddles and their ends in our DFT code, with the learned potential PET-MAD choosing the steps, 2 runs (145 atoms): 54,181 to 57,023 s each on 32 vCPUs (Intel Xeon).", "r²SCAN+rVV10 relaxation in our DFT code, with the learned potential PET-MAD choosing the steps, 12 runs (135 to 145 atoms): 3,218 to 9,408 s each on 32 vCPUs (AMD EPYC, Intel Xeon).", "r²SCAN+rVV10 single point in our DFT code, with a search for lower electronic states, 12 runs (135 to 145 atoms): 2,834 to 10,330 s each on 32 vCPUs (AMD EPYC, Intel Xeon).", "search for the lowest product with the learned potential PET-MAD and D3(BJ) (145 atoms): 1,095 s on 16 vCPUs (AMD EPYC).", "r²SCAN+rVV10 relaxation of a molecule in our DFT code, with the learned potential PET-MAD choosing the steps, 2 runs (10 atoms): 28 to 38 s each on 8 vCPUs (AMD EPYC, Intel Xeon).", "r²SCAN+rVV10 single point of a molecule in our DFT code, with a search for lower electronic states, 2 runs (10 atoms): 19 to 37 s each on 8 vCPUs (AMD EPYC, Intel Xeon).", "rev-vdW-DF2 single point of a molecule in our DFT code, with a search for lower electronic states (37 atoms): 34 s on 16 vCPUs (AMD EPYC).", "RPBE single point of a molecule in our DFT code, with a search for lower electronic states (37 atoms): 15 s on 16 vCPUs (AMD EPYC).", "rev-vdW-DF2 single point of a molecule in our DFT code, with a search for lower electronic states (10 atoms): 17 s on 8 vCPUs (AMD EPYC 9755).", "RPBE single point of a molecule in our DFT code, with a search for lower electronic states (10 atoms): 10 s on 8 vCPUs (AMD EPYC 9755).", "rev-vdW-DF2 single point in our DFT code, with a search for lower electronic states, 4 runs (108 to 145 atoms): 338 to 679 s each on 32 vCPUs (AMD EPYC, AMD EPYC 9755, Intel Xeon).", "RPBE single point in our DFT code, with a search for lower electronic states, 4 runs (108 to 145 atoms): 383 to 660 s each on 32 vCPUs (AMD EPYC, AMD EPYC 9755, Intel Xeon).", "r²SCAN+rVV10 force constants by finite differences in our DFT code, 3 runs (135 to 145 atoms): 6,849 to 11,903 s each on 32 vCPUs (Intel Xeon).", "r²SCAN+rVV10 force constants by finite differences in our DFT code, 2 runs (37 to 108 atoms): 607 to 2,354 s each on 16 vCPUs (AMD EPYC, AMD EPYC 9755).", "r²SCAN+rVV10 force constants by finite differences in our DFT code (10 atoms): 251 s on 8 vCPUs (AMD EPYC 9755)."]}